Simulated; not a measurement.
{"material": "amorphous Si₈₇Al₁₃ oxynitride with 22% N", "family": "silicate glasses and oxynitrides", "design": {"base": "Si", "second": "Al", "second_percent": 13, "third": null, "third_percent": 0, "fourth": null, "fourth_percent": 0, "nitrogen": 22}, "nominal_atomic_percent": {"Al": 4.74, "N": 13.98, "O": 49.57, "Si": 31.71}, "method": "The learned potential PET-MAD-S 1.6 cooled 6 melts of about 100 atoms (starting temperature 3700 to 4500 K) at 81 to 99 K/ps, with its pressure corrected to DFT's, to 45% of their starting temperature, and then to 300 K in a few ps. r²SCAN+rVV10 then relaxed each glass's atoms and volume at 0 K. Springs kept the hot anions from pairing. So fast a quench leaves more disorder than a real glass has, and the composition may really crystallise or unmix. VASP then calculated the cells in r²SCAN+rVV10 at one k-point, without spin. A cell counts as relaxed if no force is over 0.15 eV/Å. A learned potential proposes how the ions follow a strain or a field, and directions in which it slides are pinned. That can leave one cell's modulus a fifth too high. The moduli are Voigt's averages, an upper bound. Neighbours are counted within 1.32 times the cation's usual distance to its three nearest anions, and their means are over the cations. The mean bond length averages each kind of bond's median. The formation energy is from the elements' crystals and molecules, whose runs had their own cutoff and k-meshes, with no correction. The electrons' responses are plain r²SCAN's. The spectrum is of independent electrons on a finer mesh, with the empty bands raised by HSE06's shift. Tauc's line is fitted where α is 30,000 to 200,000 per cm, and no gap is given where it ends well below the cells' lowest transitions. The index is at 633 nm, from ε∞ in a finite field, with that spectrum's dispersion.", "check_against_measurements": {"summary": "Against measurements on dense films and bulk glasses of oxides and oxynitrides, this method's mean error, and its root-mean-square error in a change, were: density 1% low and 5% (45 cases); Young's modulus 18% low and 21% (29 cases); index 1% high and 3% (34 cases); dielectric constant κ 3% low and 37% (76 cases); Tauc gap 13% low and 23% (31 cases, and 1 with no value). Over amorphous materials of all sorts, they were 1% high and 2% for 50 bond lengths, and 1% high and 13% for 53 coordination numbers. No formation energy or thermal conductivity was compared.", "properties": {"density": {"bar": "met", "least_change_taken_as_resolved": "12%"}, "Young's modulus": {"bar": "missed, with an error in a change of 21% (23% among films), against a bar of 11% and 64% for predicting no change", "least_change_taken_as_resolved": "26%"}, "refractive index": {"bar": "missed, with an error in a change of 4.1% among films, against a bar of 3.5% and 19% for predicting no change", "least_change_taken_as_resolved": "7%"}, "dielectric constant κ": {"bar": "missed, with an error in a change of 37% (45% among films), against a bar of 15% and 90% for predicting no change", "least_change_taken_as_resolved": "57%"}, "Tauc gap": {"bar": "missed, with an error in a change of 23%, against a bar of 9% and 39% for predicting no change", "least_change_taken_as_resolved": "26%"}, "mean bond length": {"bar": "missed, with an error in a change of 2.7% among films, against a bar of 2% and 22% for predicting no change", "least_change_taken_as_resolved": "4%"}, "mean coordination number": {"bar": "missed, with an error in a change of 13% (15% among films), against a bar of 10% and 69% for predicting no change", "least_change_taken_as_resolved": "17%"}}}, "density_g_per_cm3": {"mean": 2.518, "standard_error": 0.04, "cells": 6}, "youngs_modulus_gpa": {"mean": 104.314, "standard_error": 7.648, "cells": 6}, "refractive_index": {"mean": 1.625, "standard_error": 0.008, "cells": 4}, "static_dielectric_constant": {"mean": 5.341, "standard_error": 0.017, "cells": 4}, "tauc_gap_ev": {"mean": 5.637, "standard_error": 0.47, "cells": 4}, "mean_coordination": {"mean": 3.991, "standard_error": 0.018, "cells": 6}, "mean_bond_length_angstrom": {"mean": 1.67, "standard_error": 0.002, "cells": 6}, "formation_energy_ev_per_atom": {"mean": -2.474, "standard_error": 0.01, "cells": 6}, "reuss_lower_bound_on_youngs_modulus_gpa": 93.332, "neighbours": {"Al": {"N": {"number": 1.357, "median_distance_angstrom": 1.869}, "O": {"number": 2.607, "median_distance_angstrom": 1.744}}, "N": {"Al": {"number": 0.452, "median_distance_angstrom": 1.869}, "Si": {"number": 2.524, "median_distance_angstrom": 1.722}}, "O": {"Al": {"number": 0.247, "median_distance_angstrom": 1.744}, "Si": {"number": 1.848, "median_distance_angstrom": 1.626}}, "Si": {"N": {"number": 1.116, "median_distance_angstrom": 1.722}, "O": {"number": 2.879, "median_distance_angstrom": 1.626}}}, "spectrum": {"note": "Near and below the gap it includes the defect states that so fast a quench leaves.", "photon_energy_ev": [4.6, 5.1, 5.6, 6.1, 6.6, 7.1, 7.6, 8.1, 8.6], "epsilon_2": [0.003, 0.009, 0.023, 0.065, 0.161, 0.291, 0.458, 0.696, 1.051]}, "notes_on_the_results": {"remarks": ["HSE06's highest filled and lowest empty levels at Γ, which may be a defect's, lie 5.23, 4.49, 4.49, 5.34 eV apart in the cells. It puts the six levels on each side of the gap 1.01 eV further apart, on average, than r²SCAN does.", "Tauc's line is fitted to the cells' mean r²SCAN spectrum of independent electrons, raised by that much, where α is 30,000 to 200,000 cm⁻¹. α first reaches 10,000 cm⁻¹ at 6.10 eV and 100,000 cm⁻¹ at 7.70 eV.", "The cells' own indices are 1.635, 1.603, 1.641, 1.621, and those cells' mean density is 2.574 g/cm³."]}, "run_times": ["melt and quench on the learned potential PET-MAD-S 1.6 (with VASP's single points, to correct its pressure), 6 runs (96 to 104 atoms): 5,469 to 7,789 s each on 4 vCPUs (AMD EPYC).", "r²SCAN+rVV10 relaxation in VASP, 6 runs (96 to 104 atoms): 220 to 524 s each on 16 vCPUs (AMD EPYC, Intel Xeon).", "r²SCAN response to a field in VASP, 4 runs (96 to 104 atoms): 1,194 to 2,447 s each on 16 vCPUs (AMD EPYC, Intel Xeon).", "r²SCAN+rVV10 force constants in VASP, 4 runs (96 to 104 atoms): 389 to 604 s each on 16 vCPUs (AMD EPYC, Intel Xeon).", "r²SCAN+rVV10 elastic constants in VASP, 6 runs (96 to 104 atoms): 537 to 1,073 s each on 16 vCPUs (AMD EPYC, Intel Xeon).", "HSE06 levels in VASP, 4 runs (96 to 104 atoms): 106 to 133 s each on 16 vCPUs (AMD EPYC).", "r²SCAN optical spectrum in VASP, 4 runs (96 to 104 atoms): 468 to 607 s each on 16 vCPUs (AMD EPYC, Intel Xeon).", "r²SCAN response to a field in VASP (again, by damped steps, as the Born charges had missed their sum rule), 2 runs (96 to 104 atoms): 1,887 to 3,807 s each on 16 vCPUs (AMD EPYC)."]}